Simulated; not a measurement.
{"formula": "Mg2Ir2Zn3", "space_group": "C2/m", "property": "Mössbauer parameters", "of": {"nucleus": "193Ir"}, "method": {"name": "r²SCAN", "program": "dft", "known_error": "These runs use's own PAW data, which differ from the ground state's."}, "notes": ["Spin–orbit coupling is left out, which can move the gradients at and beside Ir. In our tests it moved some heavy elements' by next to nothing, and Bi's in Bi₂Se₃ by over half.", "Where the asymmetry is near 1, the signs and Vzz's axis say little."], "structure": {"cell": {"a": 8.804, "b": 4.098, "c": 6.688, "beta": 111.63}, "sites": [["Mg", "4i", 0.3625, 0, 0.2208], ["Ir", "4i", 0.3456, 0, 0.8072], ["Zn", "2a", 0, 0, 0], ["Zn", "4i", 0.1337, 0, 0.4298]], "relaxed_in": "r²SCAN", "starting_structure": "a calculated one from the Alexandria database"}, "values": {"sites": {"Ir": {"isomer_shift_mm_per_s": 0.44, "quadrupole_splitting_mm_per_s": 3.39, "Vzz_1e21_V_per_m2": 19.4, "asymmetry": 0.92, "Vzz_axis": "at 76° to its shortest bond (to Zn)"}}}, "ground_state": {"method": "r²SCAN", "program": "dft", "energy_above_hull_meV_per_atom": 90, "magnetic_order": "none"}, "notes_on_the_results": {"notes": ["The parameters are for atoms at rest. Velocities are for the γ ray of 73 keV. The splitting has the sign of eQVzz, for the ground level's tabulated quadrupole moment Q of +751 mb (Stone, IAEA, INDC(NDS)-0833, 2021).", "By Löwdin's projections in the DFT code, Ir's d orbitals hold 8.75 electrons, and dxy + dx²−y² − (dxz + dyz)/2 − dz² is −0.14, with z along the axis of Vzz. These counts move charge from anions to cations, so they compare only between sites with like neighbours, and to about 0.03 electron. A positive imbalance makes Vzz more positive, but uneven p orbitals, which aren't counted, often outweigh it.", "The isomer shift is against Ir metal, from the density at the nucleus by a straight line that is fitted to the measured shifts of 7 sites. So few sites make the known error itself unsure, and five of them are complex ions, which we calculated in salts of our own choice."]}, "run_times": {"this_property": ["r²SCAN single point with electric field gradients (7 atoms, 3,520 k-points): 2.1 min on 16 vCPUs (Intel Xeon).", "r²SCAN single point with electric field gradients on a coarser k-mesh as a check (7 atoms, 1,920 k-points): 1.9 min on 4 vCPUs (Intel Xeon).", "r²SCAN single point (7 atoms, 810 k-points): 19 s on 16 vCPUs (Intel Xeon).", "Together these used 46 vCPU-minutes."]}}